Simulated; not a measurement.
{"material": "amorphous Ta₈₄Hf₁₆ oxide", "nominal_atomic_percent": {"Hf": 4.68, "O": 70.76, "Ta": 24.56}, "how_its_cells_were_made": "The learned potential PET-MAD-S 1.6 cooled 6 melts of about 98 atoms (starting temperature 4300 to 4500 K) at 95 to 99 K/ps, with its pressure corrected to DFT's, to 45% of their starting temperature, and then to 300 K in a few ps. VASP, in r²SCAN+rVV10 without spin, then relaxed each glass's atoms and volume at 0 K. Springs kept the hot anions from pairing. So fast a quench leaves more disorder than a real glass has, and the composition may really crystallise or unmix.", "cell": "Number 1 of 6. One cell's values scatter about the glass's.", "atoms_in_the_cell": {"Hf": 5, "O": 70, "Ta": 24}, "structure": {"method": "A learned potential's quench, last relaxed in r²SCAN+rVV10 by our DFT code.", "cubic_cell_side_angstrom": 10.842, "positions_angstrom": {"Hf": [[5.73, 7.2, 0.47], [10.13, 1.77, 6.8], [2.95, 9.73, 0.02], [0.37, 4.76, 5.61], [4.13, 4.7, 9.96]], "O": [[1.97, 5.33, 6.81], [6.76, 8.21, 7.21], [2.33, 8.97, 5.79], [3.51, 9.94, 2.11], [9.22, 0.29, 2.46], [7.06, 3.95, 6.34], [2.29, 10.28, 9.06], [2.62, 5.85, 9.34], [0.98, 2.72, 5.91], [8.2, 9.92, 5.13], [0.43, 4.26, 9.13], [9.49, 3.64, 5.74], [0.73, 6.84, 5.11], [1.12, 0.2, 2.75], [10.45, 8.8, 2.05], [9.06, 3.15, 8.2], [0.13, 2.5, 2.53], [9.46, 8.17, 6.52], [9.23, 9.91, 0.0], [4.35, 9.49, 7.6], [0.39, 1.81, 8.69], [7.93, 6.06, 5.71], [3.06, 1.25, 7.44], [8.61, 7.71, 3.83], [4.22, 5.66, 0.83], [1.55, 5.63, 1.74], [1.25, 4.1, 3.88], [4.52, 8.66, 10.13], [0.07, 6.92, 10.06], [5.31, 6.28, 9.38], [6.4, 4.67, 3.6], [4.14, 0.67, 10.33], [8.14, 1.26, 6.52], [1.25, 7.73, 7.6], [6.93, 8.21, 9.85], [10.24, 5.65, 7.26], [1.58, 0.86, 0.24], [3.4, 6.73, 4.44], [6.69, 10.81, 9.13], [1.79, 7.95, 2.97], [0.19, 9.26, 4.51], [2.6, 7.68, 0.68], [6.55, 0.04, 3.36], [5.68, 3.4, 10.6], [4.99, 2.92, 5.32], [3.06, 2.18, 3.4], [8.2, 3.32, 10.73], [5.81, 2.72, 2.15], [3.09, 3.01, 9.59], [5.38, 0.51, 6.04], [10.55, 4.11, 0.57], [3.73, 4.75, 3.12], [9.97, 1.43, 0.09], [9.88, 5.38, 4.04], [10.18, 1.21, 4.75], [4.22, 7.01, 7.16], [6.97, 5.72, 1.0], [2.07, 0.42, 5.04], [4.77, 7.59, 2.29], [10.74, 10.65, 7.08], [8.67, 3.96, 2.5], [5.89, 2.28, 8.19], [7.56, 2.38, 4.35], [7.85, 5.62, 8.88], [6.47, 9.06, 1.35], [0.9, 9.39, 0.22], [4.04, 9.93, 4.41], [6.15, 8.38, 4.43], [10.21, 6.46, 1.94], [6.8, 0.81, 0.57]], "Ta": [[8.42, 0.63, 4.09], [7.11, 3.91, 1.27], [2.17, 1.34, 9.26], [9.98, 3.03, 9.96], [0.26, 8.98, 6.45], [8.44, 4.91, 7.42], [5.32, 8.03, 8.42], [7.41, 9.92, 10.67], [3.66, 10.7, 6.37], [6.43, 2.08, 6.43], [0.93, 5.96, 8.64], [2.7, 7.0, 6.1], [4.65, 3.23, 3.53], [5.75, 1.5, 9.99], [2.2, 9.76, 3.67], [0.69, 7.54, 0.87], [7.7, 8.1, 5.57], [5.42, 9.46, 3.08], [8.01, 4.38, 4.44], [10.79, 4.45, 2.37], [1.22, 2.01, 4.06], [10.38, 7.53, 3.61], [3.21, 6.45, 2.43], [10.69, 0.0, 1.11]]}}, "density": {"method": "The volume that VASP's r²SCAN+rVV10 gave after the learned potential's quench.", "known_error": "It was 4% from the measured density (root mean square) in 45 oxide glasses and dense films.", "g_per_cm3": 8.28}, "thermal_conductivity": {"method": "Calculated by the harmonic theory of Allen and Feldman, in r²SCAN+rVV10 without spin, by our plane-wave PAW DFT code. That relaxed the cell's atoms again at its volume, to 0.003 eV/Å, and found its force constants by perturbation theory, at 500 eV and Γ. They were interpolated to 4×4×4 wavevectors, with the long-ranged forces of the Born charges. A mode's diffusivity sums its couplings to the others by the heat flux, and we gave that sum's delta function a Gaussian's standard deviation of 1.2 meV, which is four spacings of the lower half of the modes. The modes have Bose–Einstein statistics, and the structure is frozen at every temperature. Anharmonicity, the long free paths of sound waves, any electrons' heat and a film's interfaces are left out.", "known_error": "It usually reads low, and it failed its check on films. For about 55 bulk oxide glasses at room temperature, it gave a median 0.8 of the measured value, and 0.65 to 1.1 for eight in ten. About a quarter of those were measured as diffusivities, which we multiplied by our own heat capacities. For 19 oxide and nitride films the median was 0.8 too, but that range was 0.5 to 1.6, and it predicted the changes between one laboratory's films no better than assuming none. In–Zn and In–Ga–Zn oxides read 0.45 to 0.75, and no oxide of Hf or Zr could be checked. Other temperatures are nearly unchecked, and the cold values can be much lower still, as Si₃N₄'s was at 100 K.", "at_300_k_w_per_m_k": 0.76, "along_x_y_and_z_at_300_k_w_per_m_k": [0.735, 0.774, 0.771], "by_temperature_w_per_m_k": {"100 K": 0.38, "150 K": 0.52, "200 K": 0.625, "250 K": 0.703, "300 K": 0.76, "400 K": 0.834, "500 K": 0.877, "600 K": 0.903}}, "dielectric_response": {"method": "Perturbation theory in r²SCAN+rVV10 by our DFT code, on a shifted 2×2×2 mesh, with the ions' part from the harmonic modes at Γ. One soft mode can dominate that part in a cell.", "known_error": "These weren't themselves checked against measurements. In 356 oxide cells both constants were a median 2% above those of a method in VASP, whose static constant erred by about 25% against measured oxides. That one was 1.6 to 1.8 times too high for five of nine films with much La or Zr, and only 0.4 to 0.6 of the four highest measured constants, those of Nb₂O₅, SrTa₂O₆, LaLuO₃ and a bismuth borate.", "electronic_dielectric_constant": 4.55, "static_dielectric_constant": 22.7, "mean_born_charges_e": {"Hf": 5.24, "O": -2.5, "Ta": 6.2}}, "run_times": ["r²SCAN+rVV10 relaxation, perturbation theory with a field and Allen–Feldman sums in our DFT code (99 atoms): 690 s on 16 vCPUs (AMD EPYC)."]}